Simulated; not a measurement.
{"formula": "GdNi(SO4)(OH)3", "space_group": "Pnma", "property": "electronic permittivity and Born charges", "method": {"name": "HSE06 perturbation theory, with the ions held, on the structure from r²SCAN+U (U = 2.4 eV on Ni), in its magnetic order and averaged over that order's domains", "program": "dft", "known_error": "In our tests of HSE06 on 15 magnetic insulators, beside four in which it gave no value or didn't finish, the electronic permittivity was typically 6% from the measured one, and no crystal's mean error was much over 10%, except in two compounds of Eu, whose values were 20 and 51% too high, but no tested crystal was molecular or hydrogen-bonded."}, "notes": ["The indices and the reflectance, at normal incidence, hold well below the gap and above the vibrations, and the polarisability is by Clausius and Mossotti's relation. A single permittivity is a mean over directions, and the single index and the reflectance follow from the mean electronic permittivity. The principal indices are listed lowest first, and the birefringence is their spread.", "Tensors have x along a and y in the plane of a and b, and a Born tensor is that of the atom at its site's listed position, with a row for each direction of the field. An element's sites are numbered in the structure's order.", "The structure's stability wasn't tested in HSE06.", "The remaining notes are on the crystal's structure and ground state.", "In our tests on oxides, the gap in r²SCAN with a U missed measured ones by 0.5 eV on average, and was about as often too wide as too narrow.", "r²SCAN+U can choose the wrong magnetic order, or give one to a crystal that really has none."], "caution": "The crystal's structure or ground state is in some doubt; see the notes after the results.", "structure": {"cell": {"a": 7.069, "b": 7.233, "c": 10.366}, "sites": [["Gd", "4c", 0.2413, 0.25, 0.197], ["Ni", "4a", 0, 0, 0], ["H", "4c", 0.2273, 0.25, 0.9246], ["H", "8d", 0.0225, 0.0514, 0.7638], ["S", "4c", 0.1221, 0.25, 0.5537], ["O", "4c", 0.0547, 0.25, 0.4173], ["O", "4c", 0.1252, 0.25, 0.9875], ["O", "4c", 0.4636, 0.25, 0.8548], ["O", "8d", 0.0457, 0.5638, 0.8094], ["O", "8d", 0.2378, 0.0818, 0.5753]], "relaxed_in": "r²SCAN+U (U = 2.4 eV on Ni)", "starting_structure": "a measured one from the Crystallography Open Database"}, "values": {"electronic_permittivity": 2.91, "refractive_index": 1.7, "principal_refractive_indices": [1.695, 1.702, 1.717], "birefringence": 0.022, "reflectance_below_the_gap": 0.068, "electronic_polarisability_Å3_per_formula_unit": 12.3, "electronic_permittivity_tensor": [[2.95, 0, 0], [0, 2.87, 0], [0, 0, 2.9]], "born_charges_e": [{"site": "Gd", "mean": 3.86, "tensor": [[4.29, 0, 0.47], [0, 3.53, 0], [0.27, 0, 3.77]]}, {"site": "Ni", "mean": 2.04, "tensor": [[2.04, 0.11, 0.13], [-0.06, 2.04, 0.07], [0.13, 0.23, 2.03]]}, {"site": "H1", "mean": 0.54, "tensor": [[0.89, 0, -0.27], [0, 0.31, 0], [-0.18, 0, 0.43]]}, {"site": "H2", "mean": 0.5, "tensor": [[0.29, 0.05, -0.05], [-0.06, 0.61, -0.23], [0.04, -0.27, 0.6]]}, {"site": "S", "mean": 3.83, "tensor": [[3.67, 0, 0.31], [0, 4.06, 0], [0.18, 0, 3.76]]}, {"site": "O1", "mean": -1.71, "tensor": [[-1.54, 0, -0.65], [0, -0.96, 0], [-0.5, 0, -2.63]]}, {"site": "O2", "mean": -1.5, "tensor": [[-1.38, 0, -0.06], [0, -1.65, 0], [-0.2, 0, -1.46]]}, {"site": "O3", "mean": -1.58, "tensor": [[-1.87, 0, -0.48], [0, -1.23, 0], [-0.37, 0, -1.66]]}, {"site": "O4", "mean": -1.6, "tensor": [[-1.67, 0.03, 0.32], [-0.06, -1.46, 0.29], [0.3, 0.25, -1.68]]}, {"site": "O5", "mean": -1.64, "tensor": [[-1.68, 0.77, -0.01], [0.83, -2.21, 0.27], [-0.05, 0.31, -1.03]]}]}, "ground_state": {"method": "r²SCAN+U", "program": "dft", "energy_above_hull_meV_per_atom": 0, "magnetic_order": "antiferromagnetic", "kind_of_order_is_decided_in_this_method": false}, "notes_on_the_results": {"notes": ["The remaining notes are on the crystal's structure and ground state.", "The magnetic order is undecided, since the lowest states are too close to rank with confidence.", "In rougher runs, whose k-points may differ, another magnetic order lies only 1.9 meV per Gd or Ni atom above the one that is given, and has a gap in r²SCAN+U that is about 0.4 eV narrower."]}, "run_times": {"this_property": ["HSE06 single point (52 atoms, 4 k-points, spin-polarised): 29 s on 16 vCPUs (AMD EPYC).", "HSE06 DFPT permittivity and Born charges with their ground state (52 atoms, 4 k-points, further k-points of its own for the field's response, spin-polarised): 9.5 min on 32 vCPUs (Intel Xeon).", "Together these used 5.2 vCPU-hours."]}}